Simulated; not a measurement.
{"formula": "La4RhPt2", "space_group": "C2/m", "property": "plasma frequency and Fermi velocity", "method": {"name": "r²SCAN", "program": "The DFT code and BoltzTraP2 26.3.1", "known_error": "In our tests on 28 metals, its plasma frequencies missed the measured ones by 13% in the median and were mostly too high, most of all in the magnets Fe and FeSn, at 1.7 and 2.6 times the measured."}, "notes": ["BoltzTraP2 interpolated the bands from 783 irreducible k-points. The sums over the Fermi surface are at 300 K, without spin–orbit coupling. The plasma frequency is Drude's, unscreened. All electrons are taken to have one mean free path λ, which isn't calculated. Correlations that make electrons heavier are left out."], "values": {"plasma_frequency_eV": 3.11, "rms_fermi_velocity_1e5_m_per_s": 3.78, "resistivity_times_mean_free_path_1e-16_ohm_m2": 20.3, "lowest_plasma_frequency_eV": 2.94, "highest_plasma_frequency_eV": 3.33, "resistivity_times_mean_free_path_along_best_axis_1e-16_ohm_m2": 17.7, "resistivity_times_mean_free_path_along_worst_axis_1e-16_ohm_m2": 21.9}, "structure": {"cell": {"a": 14.695, "b": 4.376, "c": 7.193, "beta": 117.55}, "sites": [["La", "4i", 0.1411, 0, 0.7876], ["La", "4i", 0.3924, 0, 0.7102], ["Rh", "2a", 0, 0, 0], ["Pt", "4i", 0.2313, 0, 0.2429]], "relaxed_in": "r²SCAN", "starting_structure": "a calculated one from the Alexandria database"}, "ground_state": {"method": "r²SCAN", "program": "dft", "energy_above_hull_meV_per_atom": 53, "magnetic_order": "none"}, "notes_on_the_results": {"notes": ["The plasma frequency is 3.33 eV at 5° from the normal to the bc plane, 3.03 along b and 2.94 at 5° from c, with a root mean square of 3.11. On their own k-mesh, these sums have 0.76 states per eV and atom at the Fermi level.", "The resistivity times λ is 17.7 × 10⁻¹⁶ Ω m² at 4° from the normal to the bc plane and 21.9 across that direction, with a harmonic mean of 20.3."]}, "run_times": {"this_property": ["r²SCAN single point with band energies, 5 runs (7 atoms, 225 k-points): from 9 s (bands at 112 k-points) to 29 s (bands at 783 k-points) on 16 vCPUs (AMD EPYC), summing to 1.7 min.", "BoltzTraP2, band interpolation and Boltzmann transport, 3 runs (7 atoms, 5 bands): from 2 s (112 irreducible k-points) to 4 s (783 irreducible k-points) on 4 vCPUs (AMD EPYC), summing to 8 s.", "Together these used 28 vCPU-minutes."]}}